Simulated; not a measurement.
{"material": "amorphous SiO₂/largely crystalline HfO₂ with an oxide layer of 75% Ce and 25% Ac", "family": "dipole layers between amorphous silica and largely crystalline hafnia", "design": {"dopant": "Ac", "codopant": "Ce", "share": 75}, "added_cations_1e14_per_cm2": {"Ac": 1.81, "Ce": 5.44}, "method": "Learned potentials made this structure. NEP89 quenched the two films, and PET-MAD relaxed them, and then, with every mass set to 25 u, melted the middle of the stack at 5000 K, held it at 3200 K for 4.5 ps, cooled it to 1400 K in 9 ps and then to 100 K, and relaxed it. r²SCAN at 500 eV (PAW, Γ point, dipole correction) then relaxed it for up to 12 steps, towards 0.12 eV/Å. Atoms tagged 0 stayed where the potentials put them, and those tagged 2 moved as one body. The undoped stacks' and crystalline oxides' values were calculated beforehand in the DFT code, with the same PAW files. A threshold shift is the vacuum step of a blank, which is the same stack with a layer of HfO₂, less this stack's.", "check_against_measurements": "This method missed its check: for six elements, differences between mean shifts were 0.32 V off, where 0.25 was allowed and predicting no change gives 0.44. That supports a large change's direction, and not its size. The other quantities are unchecked. No measured shift was compared for Ac. No measured shift was compared for Ce.", "limits": "There is no silicon channel, gate metal or fixed charge, and the layer was put at the interface by hand. The potentials have no explicit long-range electrostatics. PET-MAD's energies favour large dipoles more than r²SCAN's do, so it probably exaggerates differences between layers. The slab's free faces can set its gap. The melt's height is fixed by an assumed volume for each oxide, which the added thickness mostly repeats.", "note": "This is one small glass. Its step scatters from glass to glass by 0.6 to 1.2 V, depending on the layer, so only the mean of many is a prediction. A state's shares are as the DFT code divides it among the atoms, and another division would give other shares.", "zero_of_the_shifts": "The blank only adds HfO₂ to HfO₂, which should shift nothing, yet its vacuum step lies 0.26 ± 0.05 V from that of the stack with no layer, for an unknown cause. So the zero of these shifts is unsure by about that much, and those from the blank were mostly more negative than the measured ones.", "threshold_shift_of_all_cells_V": {"mean": -0.595, "standard_error": 0.069, "cells": 121, "mean_from_the_stack_with_no_layer": -0.328}, "r2SCAN": {"vacuum_step_hafnia_less_silica_eV": -0.384, "slab_gap_eV": 0.86, "highest_filled_state_shares": {"Si": 0.0, "O": 0.95, "Hf": 0.05, "Ac": 0.0, "Ce": 0.0}, "lowest_empty_state_shares": {"Si": 0.0, "O": 0.05, "Hf": 0.0, "Ac": 0.0, "Ce": 0.95}, "threshold_shift_V": -0.864, "largest_force_left_eV_per_angstrom": 0.41, "dopants": {"Ac": {"effective_coordination_number": 6.78, "oxygen_bond_angstrom": 2.583, "share_of_its_oxygens_on_Si": 0.07, "share_of_its_oxygens_on_Hf": 0.93}, "Ce": {"effective_coordination_number": 4.83, "oxygen_bond_angstrom": 2.229, "share_of_its_oxygens_on_Si": 0.52, "share_of_its_oxygens_on_Hf": 0.56}}, "Si_O_Si_bridges": 41, "oxygens_on_one_Si": 14, "O_O_bonds": 0}, "structure_from_the_learned_potentials": {"cell_angstrom": [10.5, 10.5, 30.0], "elements": "Si O O O O O O Si O Si O O Si O Si Si O O O O O O O Si O Si Si Si O Si O O Si O Si O O O Si Si O O O O O O Si Si O O O O O O Si Si O O O O O Si Si O O O O Si O Si O Si Hf O O Hf O O Hf Hf Hf O O Hf O O Hf O O O O O O Hf Hf O O Hf O O O O O O O O Hf O O Hf O O Hf Hf O O Hf O O O O O O Hf O Hf O O O Hf O O O Hf Hf Hf Hf O O O O O Hf Hf O O O O O Ac Ce Ce Ce Ac O O Ce O O O O Ce O O Ce O O", "tags": "11101010101011101001100101010110001111101001011000011100110100110100000121111222111222112121221211121112111222122122121122212111121221212121222211111111111111111111111", "positions_angstrom": [[10.192, 4.18, 15.738], [4.153, 7.402, 10.579], [3.626, 3.456, 13.668], [4.388, 4.452, 6.341], [1.545, 1.979, 14.464], [7.135, 4.186, 6.274], [10.173, 1.618, 11.387], [8.097, 5.47, 6.65], [9.879, 2.592, 16.029], [2.338, 1.19, 6.086], [6.849, 1.291, 9.97], [5.652, 2.505, 7.719], [5.629, 7.577, 9.908], [6.816, 6.502, 10.229], [9.847, 5.306, 12.857], [0.326, 8.301, 8.711], [0.113, 9.567, 13.207], [5.387, 7.601, 8.319], [7.51, 8.94, 7.252], [3.268, 9.831, 10.616], [1.702, 3.243, 12.069], [2.685, 3.723, 8.054], [7.8, 0.941, 7.843], [2.465, 2.452, 13.236], [9.202, 10.196, 5.697], [7.58, 3.817, 12.23], [0.176, 9.542, 6.028], [0.429, 3.045, 11.112], [9.549, 5.746, 5.949], [3.715, 0.758, 11.145], [8.186, 5.226, 12.955], [5.148, 8.707, 6.057], [6.307, 1.23, 8.49], [0.181, 9.492, 7.643], [2.781, 8.306, 10.742], [8.37, 0.336, 15.088], [10.324, 6.844, 12.872], [5.369, 4.985, 14.711], [7.311, 5.158, 9.434], [5.132, 10.328, 6.314], [8.384, 2.624, 12.949], [1.743, 5.409, 6.114], [5.978, 4.854, 8.555], [8.958, 5.11, 16.277], [0.517, 6.892, 7.92], [3.37, 1.812, 9.916], [5.206, 3.543, 13.984], [0.481, 6.482, 6.346], [0.49, 7.967, 5.561], [2.345, 2.781, 5.628], [3.814, 0.568, 5.768], [6.292, 9.011, 10.32], [1.73, 8.21, 9.528], [10.166, 4.459, 11.472], [2.765, 4.144, 6.483], [6.256, 7.944, 6.988], [7.67, 4.071, 10.584], [1.151, 4.258, 16.468], [8.501, 5.274, 8.225], [5.238, 0.603, 11.687], [6.557, 0.323, 5.651], [7.849, 10.387, 6.582], [6.286, 9.844, 11.707], [9.647, 8.736, 9.74], [1.267, 0.123, 5.456], [0.909, 2.815, 9.57], [5.297, 0.058, 7.939], [2.272, 2.344, 8.799], [1.971, 1.234, 7.669], [5.749, 4.013, 7.165], [7.004, 6.656, 6.37], [0.84, 8.109, 13.239], [9.918, 2.306, 24.109], [3.407, 7.829, 17.218], [4.287, 5.756, 19.118], [0.686, 5.902, 20.327], [1.948, 9.36, 18.907], [3.52, 4.055, 24.535], [2.078, 7.554, 23.014], [4.669, 5.803, 24.101], [1.649, 2.146, 16.606], [9.898, 7.623, 20.794], [3.144, 0.633, 17.09], [9.917, 5.805, 24.117], [5.918, 5.804, 22.516], [5.96, 0.553, 24.483], [0.527, 2.214, 20.34], [0.613, 0.284, 16.359], [8.769, 7.556, 24.544], [9.9, 0.496, 20.124], [8.772, 0.562, 24.543], [4.476, 2.268, 18.949], [8.77, 4.054, 24.539], [4.667, 9.301, 24.107], [0.449, 9.33, 20.311], [0.668, 9.299, 22.532], [7.142, 0.488, 20.886], [5.36, 2.239, 17.058], [9.541, 5.674, 19.206], [0.712, 4.057, 24.482], [6.693, 4.036, 20.68], [4.619, 0.504, 20.713], [1.425, 4.06, 20.843], [3.196, 9.302, 22.72], [9.588, 2.918, 19.155], [7.035, 8.929, 18.661], [3.19, 7.62, 19.303], [8.448, 2.307, 22.72], [0.712, 0.555, 24.482], [7.334, 7.556, 23.01], [6.009, 3.648, 12.574], [3.52, 7.553, 24.534], [9.919, 9.305, 24.119], [5.799, 5.953, 20.356], [8.447, 9.308, 22.732], [3.192, 5.804, 22.718], [5.478, 8.701, 17.07], [0.675, 2.304, 22.526], [7.046, 8.404, 15.688], [1.879, 0.586, 20.872], [0.666, 5.808, 22.53], [3.199, 2.302, 22.725], [5.961, 4.06, 24.482], [5.956, 2.067, 20.37], [3.521, 0.552, 24.538], [5.884, 9.35, 20.404], [6.193, 0.344, 16.79], [1.491, 7.897, 14.718], [7.176, 7.584, 20.906], [7.335, 0.557, 23.015], [9.779, 8.848, 18.548], [8.446, 5.807, 22.729], [5.96, 7.55, 24.478], [8.528, 7.484, 19.333], [7.332, 4.057, 23.01], [3.189, 0.596, 19.214], [4.667, 2.304, 24.114], [4.676, 7.682, 20.716], [5.921, 2.31, 22.531], [6.352, 3.969, 17.003], [0.711, 7.556, 24.492], [5.921, 9.3, 22.525], [2.082, 4.053, 23.009], [2.084, 0.553, 23.011], [5.626, 2.224, 14.864], [2.059, 7.989, 12.138], [7.815, 10.376, 12.002], [1.91, 7.579, 20.908], [1.634, 1.994, 18.673], [8.773, 0.392, 17.736], [6.237, 10.383, 14.601], [8.848, 0.22, 10.175], [2.178, 9.335, 16.222], [3.395, 5.354, 16.813], [7.012, 2.047, 18.617], [4.478, 9.427, 15.441], [9.774, 1.054, 13.831], [5.564, 6.692, 16.741], [10.444, 4.535, 14.155], [7.071, 6.079, 18.805], [3.524, 3.036, 16.536], [8.078, 4.117, 18.382], [5.923, 8.956, 12.988], [4.517, 9.402, 18.825], [7.022, 6.187, 15.444], [1.78, 6.247, 18.718], [2.954, 1.091, 12.521]]}, "structure_after_r2SCAN": {"cell_angstrom": [10.5, 10.5, 30.0], "elements": "Si O O O O O O Si O Si O O Si O Si Si O O O O O O O Si O Si Si Si O Si O O Si O Si O O O Si Si O O O O O O Si Si O O O O O O Si Si O O O O O Si Si O O O O Si O Si O Si Hf O O Hf O O Hf Hf Hf O O Hf O O Hf O O O O O O Hf Hf O O Hf O O O O O O O O Hf O O Hf O O Hf Hf O O Hf O O O O O O Hf O Hf O O O Hf O O O Hf Hf Hf Hf O O O O O Hf Hf O O O O O Ac Ce Ce Ce Ac O O Ce O O O O Ce O O Ce O O", "tags": "11101010101011101001100101010110001111101001011000011100110100110100000121111222111222112121221211121112111222122122121122212111121221212121222211111111111111111111111", "positions_angstrom": [[9.608, 4.737, 15.438], [4.088, 7.468, 10.587], [3.291, 3.873, 13.458], [4.388, 4.452, 6.341], [1.279, 2.187, 14.343], [7.135, 4.186, 6.274], [9.704, 1.961, 11.164], [8.097, 5.47, 6.65], [9.409, 3.097, 15.58], [2.338, 1.19, 6.086], [6.753, 1.161, 10.005], [5.652, 2.505, 7.719], [5.58, 7.566, 9.912], [6.773, 6.494, 10.222], [9.552, 5.655, 12.501], [0.326, 8.301, 8.711], [-0.232, 9.925, 12.258], [5.387, 7.601, 8.319], [7.51, 8.94, 7.252], [3.164, 9.931, 10.708], [1.342, 3.277, 11.991], [2.685, 3.723, 8.054], [7.8, 0.941, 7.843], [2.239, 2.693, 13.157], [9.202, 10.196, 5.697], [7.32, 3.998, 12.103], [0.176, 9.542, 6.028], [0.178, 3.24, 10.916], [9.549, 5.746, 5.949], [3.671, 0.844, 11.214], [7.909, 5.487, 12.593], [5.148, 8.707, 6.057], [6.307, 1.23, 8.49], [0.181, 9.492, 7.643], [2.722, 8.39, 10.708], [7.741, 0.863, 14.957], [9.93, 7.221, 12.422], [5.175, 5.464, 14.296], [7.3, 5.177, 9.398], [5.132, 10.328, 6.314], [8.115, 2.902, 12.959], [1.743, 5.409, 6.114], [5.978, 4.854, 8.555], [8.269, 5.561, 15.876], [0.517, 6.892, 7.92], [3.361, 1.857, 9.946], [4.883, 3.979, 13.769], [0.481, 6.482, 6.346], [0.49, 7.967, 5.561], [2.345, 2.781, 5.628], [3.814, 0.568, 5.768], [6.25, 8.959, 10.438], [1.791, 8.301, 9.41], [10.044, 4.749, 11.199], [2.765, 4.144, 6.483], [6.256, 7.944, 6.988], [7.57, 4.009, 10.476], [0.491, 4.789, 16.308], [8.501, 5.274, 8.225], [5.147, 0.494, 11.857], [6.557, 0.323, 5.651], [7.849, 10.387, 6.582], [6.205, 9.721, 11.853], [9.638, 8.643, 9.739], [1.267, 0.123, 5.456], [0.865, 2.823, 9.498], [5.297, 0.058, 7.939], [2.272, 2.344, 8.799], [1.971, 1.234, 7.669], [5.749, 4.013, 7.165], [7.004, 6.656, 6.37], [0.419, 8.512, 12.754], [9.102, 2.826, 23.908], [2.75, 8.33, 16.989], [3.541, 6.292, 18.914], [-0.092, 6.412, 20.1], [1.19, 9.857, 18.692], [2.704, 4.575, 24.335], [1.261, 8.073, 22.813], [3.852, 6.323, 23.901], [0.967, 2.688, 16.416], [9.105, 8.118, 20.616], [2.436, 1.104, 16.897], [9.1, 6.325, 23.917], [5.102, 6.324, 22.316], [5.144, 1.073, 24.283], [-0.287, 2.726, 20.091], [-0.125, 0.772, 16.009], [7.952, 8.076, 24.344], [9.115, 0.992, 19.953], [7.955, 1.082, 24.343], [3.675, 2.749, 18.782], [7.953, 4.574, 24.339], [3.85, 9.82, 23.907], [-0.322, 9.822, 20.126], [-0.149, 9.818, 22.332], [6.346, 1.016, 20.667], [4.595, 2.713, 16.933], [8.76, 6.181, 18.971], [-0.105, 4.577, 24.282], [5.902, 4.557, 20.467], [3.819, 1.004, 20.546], [0.591, 4.563, 20.607], [2.379, 9.822, 22.519], [8.799, 3.374, 18.797], [6.277, 9.45, 18.501], [2.411, 8.122, 19.103], [7.631, 2.826, 22.52], [-0.105, 1.075, 24.282], [6.517, 8.075, 22.81], [5.735, 3.82, 12.383], [2.703, 8.073, 24.334], [9.102, 9.824, 23.919], [5.031, 6.476, 20.174], [7.63, 9.827, 22.532], [2.376, 6.324, 22.518], [4.804, 9.207, 16.925], [-0.142, 2.824, 22.326], [6.553, 9.068, 15.684], [1.076, 1.11, 20.662], [-0.15, 6.328, 22.33], [2.382, 2.822, 22.525], [5.144, 4.58, 24.282], [5.168, 2.589, 20.184], [2.704, 1.071, 24.338], [5.089, 9.868, 20.231], [5.465, 0.806, 16.638], [0.741, 8.664, 14.328], [6.385, 8.095, 20.709], [6.518, 1.076, 22.815], [9.031, 9.339, 18.379], [7.629, 6.326, 22.529], [5.143, 8.07, 24.278], [7.761, 7.99, 19.151], [6.515, 4.576, 22.81], [2.411, 1.076, 19.055], [3.85, 2.823, 23.914], [3.88, 8.201, 20.518], [5.104, 2.83, 22.331], [5.353, 4.531, 16.945], [-0.106, 8.076, 24.291], [5.104, 9.819, 22.325], [1.266, 4.573, 22.809], [1.267, 1.072, 22.811], [5.183, 2.722, 14.774], [1.842, 8.103, 12.023], [7.645, 10.385, 12.181], [1.116, 8.101, 20.698], [0.856, 2.444, 18.445], [7.981, 0.882, 17.662], [5.645, 10.912, 14.475], [8.844, 0.09, 10.413], [1.53, 9.858, 16.006], [2.885, 5.852, 16.598], [6.221, 2.595, 18.403], [3.883, 9.929, 15.188], [9.381, 1.41, 13.899], [4.956, 7.294, 16.215], [10.099, 5.074, 13.905], [6.275, 6.628, 18.592], [2.817, 3.501, 16.302], [7.262, 4.687, 18.073], [5.84, 8.837, 13.146], [3.764, 9.915, 18.616], [6.46, 7.112, 14.844], [1.031, 6.759, 18.514], [2.986, 1.364, 12.58]]}, "run_times": ["melt and quench of 2 cells with the learned potential PET-MAD, 64 runs (167 atoms): 2,176 to 5,663 s each on 4 vCPUs (AMD EPYC, Intel Xeon).", "r²SCAN relaxation, 126 runs (167 atoms): 623 to 8,731 s each on 16 vCPUs (AMD EPYC, Intel Xeon).", "HSE06 single point, 4 runs (167 atoms): 1,169 to 1,828 s each on 16 vCPUs (AMD EPYC, Intel Xeon).", "r²SCAN relaxation, with no result as it passed its time limit: 21,604 s on 16 vCPUs (Intel Xeon)."]}